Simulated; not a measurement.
{"material": "monolayer phosphorene on Re(0001)", "family": "contacts to monolayer semiconductors", "design": {"channel": "phosphorene", "contact": "Re", "face": null}, "system": "monolayer phosphorene on Re(0001)", "channel": "phosphorene", "contact": "Re", "contact_structure": "hcp", "contact_face": "(0001)", "method": "One unstrained sheet on a slab of the contact, relaxed in r²SCAN+rVV10 by our DFT code, with 0.1 eV of Gaussian smearing, from a structure that the learned potential PET-MAD had chosen and relaxed. The free sheet's HSE06 band edges, with spin–orbit shifts from r²SCAN in VASP, are placed by the electrostatic potential at the sheet's innermost atoms. The values are the cells' weighted mean.", "check_against_measurements": {"summary": "Against published spectra of 18 monolayers on clean conductors (such as those of Bruix et al.), hole barriers were 0.20 eV off (root mean square, and 0.64 at worst), and the change from one channel to another 0.13 eV off, while three monolayer transistors' electron barriers (Xing et al. and Liu et al.) were 0.16 to 0.63 eV under the calculated ones. The change from one contact to another is much less sure: in those spectra it was 0.23 eV off, no better than predicting no change (0.20), and in devices, mostly of thicker flakes that were calculated as one sheet, it was 0.34 eV off against 0.42, a gain that rests on one laboratory's series, with only 5 of 14 large calculated changes measured at half their size or more. One more measured contact gave no result, as its relaxation didn't settle. A later comparison, with one spectrum each of MoSSe, WSSe, PtTe₂, phosphorene, arsenene and PbI₂ (such as that of Sakano et al.), was worse: their hole barriers were 0.38 eV off (0.73 for phosphorene), and a change of channel 0.41 eV, against 0.73 for predicting none. Beyond those, only the dichalcogenides of Mo and W, PtSe₂, InSe and GaSe were compared. The other properties, the metallic compounds and most of the other contacts weren't.", "properties": {"electron barrier": {"bar": "missed, with an error of 0.23 eV in a change of contact in spectra, against 0.20 for predicting no change, though it met the bar in devices and, over all the spectra, for a change of channel", "least_change_taken_as_resolved": "0.45 eV"}, "hole barrier": {"bar": "missed, with an error of 0.23 eV in a change of contact in spectra, against 0.20 for predicting no change, though it met the bar in devices and, over all the spectra, for a change of channel", "least_change_taken_as_resolved": "0.45 eV"}}, "failed": {"a barrier's change between two contacts, against spectra": "an error in a change of 0.23 eV, against a bar of 0.40 and 0.20 for predicting no change, though it beat that against devices"}}, "limits": "This is an ideal, clean and static contact to an undoped sheet, unlike a metal that is evaporated straight onto one. The free sheet's edges are moved rigidly, which leaves out the contact's screening of the gap and the mixing of their states. Barriers read from transistors can be far lower. Only pure Fe, Co and Ni have spin, and no charge density wave is looked for, though a contact's free top layer can relax into one. The sheet can shift one thin slab's work function by up to about 0.3 eV.", "caution": "Some of these results are doubtful; see the notes after them.", "definitions": "The electron barrier is the sheet's conduction edge less the Fermi level, and the hole barrier the Fermi level less its valence edge. The spacing is between the two facing planes of atoms. The work of separation parts the two without letting either relax.", "free_sheet": {"structure": "black phosphorus", "lattice_A": [3.287, 4.587], "ionisation_energy_eV": 5.432, "electron_affinity_eV": 3.915}, "values": {"electron_barrier_eV": 0.597, "hole_barrier_eV": 0.92, "work_function_of_slab_underside_eV": 5.112, "vacuum_level_change_on_adding_sheet_eV": -0.689, "rigid_work_of_separation_J_per_m2": 4.099, "spacing_between_outer_planes_A": 2.058}, "cells": [{"contact_thickness": "4 planes", "contact_strains": [-0.0027, -0.0121], "area_A2": 135.67, "weight": 0.5, "values": {"electron_barrier_eV": 0.55, "hole_barrier_eV": 0.967, "work_function_of_slab_underside_eV": 5.128, "vacuum_level_change_on_adding_sheet_eV": -0.737, "rigid_work_of_separation_J_per_m2": 4.302, "spacing_between_outer_planes_A": 2.032}, "largest_force_eV_per_A": 0.029, "structure_from_learned_potential": {"cell_A": [[-9.86, 0.0, 0.0], [-3.287, -13.76, 0.0], [0.0, 0.0, 24.968]], "symbols": ["P", "P", "P", "P", "P", "P", "P", "P", "P", "P", "P", "P", "P", "P", "P", "P", "P", "P", "P", "P", "P", "P", "P", "P", "P", "P", "P", "P", "P", "P", "P", "P", "P", "P", "P", "P", "Re", "Re", "Re", "Re", "Re", "Re", "Re", "Re", "Re", "Re", "Re", "Re", "Re", "Re", "Re", "Re", "Re", "Re", "Re", "Re", "Re", "Re", "Re", "Re", "Re", "Re", "Re", "Re", "Re", "Re", "Re", "Re", "Re", "Re", "Re", "Re", "Re", "Re", "Re", "Re", "Re", "Re", "Re", "Re", "Re", "Re", "Re", "Re", "Re", "Re", "Re", "Re", "Re", "Re", "Re", "Re", "Re", "Re", "Re", "Re", "Re", "Re", "Re", "Re", "Re", "Re", "Re", "Re", "Re", "Re", "Re", "Re", "Re", "Re", "Re", "Re", "Re", "Re", "Re", "Re", "Re", "Re", "Re", "Re"], "positions_A": [[-10.56, -10.707, 17.736], [-8.852, -9.3, 17.797], [-9.029, -8.608, 15.629], [-10.58, -7.169, 15.924], [-10.422, -6.281, 17.968], [-8.868, -4.733, 17.903], [-8.804, -3.885, 15.698], [-10.648, -2.667, 15.732], [-7.339, -10.864, 17.85], [-5.768, -9.366, 17.539], [-6.06, -9.165, 15.371], [-7.242, -6.273, 15.429], [-7.214, -6.157, 17.605], [-5.501, -4.719, 17.713], [-5.416, -4.177, 15.52], [-7.155, -2.413, 15.685], [-7.081, -1.718, 17.878], [-5.466, -0.26, 17.762], [-5.911, 0.541, 15.697], [-6.908, 2.516, 15.6], [-4.034, -10.717, 17.912], [-2.372, -9.28, 17.951], [-2.441, -8.498, 15.877], [-4.109, -7.073, 15.503], [-4.058, -6.344, 17.675], [-2.336, -4.968, 17.731], [-2.125, -4.478, 15.598], [-3.514, -1.91, 15.376], [-3.786, -1.718, 17.554], [-2.185, -0.255, 17.919], [-2.16, 0.776, 15.943], [-3.935, 1.945, 15.701], [-0.534, -1.69, 17.774], [1.151, -0.262, 17.706], [1.073, 0.424, 15.537], [-0.452, 2.09, 15.936], [-11.292, -11.847, 13.604], [-8.591, -12.5, 13.493], [-9.439, -9.925, 13.745], [-10.174, -7.189, 13.513], [-5.894, -13.14, 13.543], [-6.74, -10.6, 13.69], [-7.52, -7.952, 13.928], [-8.389, -5.186, 13.738], [-9.087, -2.603, 13.506], [-4.052, -11.13, 13.564], [-4.8, -8.515, 13.576], [-5.613, -5.856, 13.857], [-6.422, -3.274, 13.469], [-7.174, -0.721, 14.046], [-2.195, -9.192, 13.567], [-2.931, -6.519, 13.543], [-3.73, -3.836, 13.993], [-4.568, -1.274, 13.48], [-1.107, -4.597, 13.481], [-1.812, -1.907, 13.671], [0.02, -0.026, 13.517], [-10.903, -10.265, 11.431], [-8.243, -10.92, 11.431], [-9.025, -8.3, 11.431], [-9.808, -5.679, 11.431], [-5.582, -11.576, 11.431], [-6.365, -8.955, 11.431], [-7.147, -6.334, 11.431], [-7.93, -3.713, 11.431], [-8.712, -1.092, 11.431], [-3.704, -9.61, 11.431], [-4.486, -6.989, 11.431], [-5.269, -4.368, 11.431], [-6.052, -1.747, 11.431], [-10.121, -12.886, 11.431], [-11.686, -7.644, 11.431], [-2.608, -5.023, 11.431], [-3.391, -2.402, 11.431], [-7.46, -13.541, 11.431], [-10.59, -3.058, 11.431], [-1.513, -0.437, 11.431], [-12.781, -12.231, 11.431], [-11.268, -11.794, 9.14], [-8.608, -12.449, 9.14], [-9.39, -9.828, 9.14], [-10.173, -7.207, 9.14], [-5.947, -13.104, 9.14], [-6.73, -10.484, 9.14], [-7.512, -7.863, 9.14], [-8.295, -5.242, 9.14], [-9.077, -2.621, 9.14], [-4.069, -11.139, 9.14], [-4.852, -8.518, 9.14], [-5.634, -5.897, 9.14], [-6.417, -3.276, 9.14], [-7.199, -0.655, 9.14], [-2.191, -9.173, 9.14], [-2.974, -6.552, 9.14], [-3.756, -3.931, 9.14], [-4.539, -1.31, 9.14], [-1.096, -4.586, 9.14], [-1.878, -1.966, 9.14], [0.0, 0.0, 9.14], [-10.903, -10.265, 7.0], [-8.243, -10.92, 7.0], [-9.025, -8.3, 7.0], [-9.808, -5.679, 7.0], [-5.582, -11.576, 7.0], [-6.365, -8.955, 7.0], [-7.147, -6.334, 7.0], [-7.93, -3.713, 7.0], [-8.712, -1.092, 7.0], [-3.704, -9.61, 7.0], [-4.486, -6.989, 7.0], [-5.269, -4.368, 7.0], [-6.052, -1.747, 7.0], [-10.121, -12.886, 7.0], [-11.686, -7.644, 7.0], [-2.608, -5.023, 7.0], [-3.391, -2.402, 7.0], [-7.46, -13.541, 7.0], [-10.59, -3.058, 7.0], [-1.513, -0.437, 7.0], [-12.781, -12.231, 7.0]]}, "structure_after_dft": {"cell_A": [[-9.86, 0.0, 0.0], [-3.287, -13.76, 0.0], [0.0, 0.0, 24.968]], "symbols": ["P", "P", "P", "P", "P", "P", "P", "P", "P", "P", "P", "P", "P", "P", "P", "P", "P", "P", "P", "P", "P", "P", "P", "P", "P", "P", "P", "P", "P", "P", "P", "P", "P", "P", "P", "P", "Re", "Re", "Re", "Re", "Re", "Re", "Re", "Re", "Re", "Re", "Re", "Re", "Re", "Re", "Re", "Re", "Re", "Re", "Re", "Re", "Re", "Re", "Re", "Re", "Re", "Re", "Re", "Re", "Re", "Re", "Re", "Re", "Re", "Re", "Re", "Re", "Re", "Re", "Re", "Re", "Re", "Re", "Re", "Re", "Re", "Re", "Re", "Re", "Re", "Re", "Re", "Re", "Re", "Re", "Re", "Re", "Re", "Re", "Re", "Re", "Re", "Re", "Re", "Re", "Re", "Re", "Re", "Re", "Re", "Re", "Re", "Re", "Re", "Re", "Re", "Re", "Re", "Re", "Re", "Re", "Re", "Re", "Re", "Re"], "positions_A": [[-10.572, -10.786, 17.802], [-8.873, -9.386, 17.886], [-8.978, -8.637, 15.743], [-10.517, -7.199, 15.938], [-10.424, -6.35, 17.997], [-8.913, -4.751, 18.007], [-8.907, -3.888, 15.712], [-10.743, -2.71, 15.767], [-7.378, -10.959, 17.8], [-5.806, -9.425, 17.606], [-6.022, -9.204, 15.399], [-7.158, -6.191, 15.45], [-7.252, -6.123, 17.708], [-5.499, -4.745, 17.687], [-5.472, -4.46, 15.441], [-7.378, -2.356, 15.58], [-7.118, -1.77, 17.764], [-5.481, -0.326, 17.738], [-5.95, 0.474, 15.676], [-6.953, 2.464, 15.607], [-4.068, -10.77, 17.953], [-2.375, -9.344, 18.048], [-2.288, -8.611, 15.975], [-3.892, -7.29, 15.578], [-4.082, -6.427, 17.693], [-2.357, -5.036, 17.758], [-2.146, -4.57, 15.619], [-3.584, -2.008, 15.403], [-3.789, -1.793, 17.598], [-2.225, -0.266, 17.911], [-2.187, 0.732, 15.931], [-3.92, 1.932, 15.61], [-0.57, -1.709, 17.795], [1.115, -0.278, 17.719], [1.05, 0.52, 15.566], [-0.516, 2.077, 15.943], [-11.277, -11.79, 13.528], [-8.574, -12.491, 13.483], [-9.432, -9.892, 13.808], [-10.166, -7.199, 13.494], [-5.882, -13.154, 13.53], [-6.738, -10.573, 13.662], [-7.485, -7.936, 14.035], [-8.38, -5.177, 13.761], [-9.086, -2.597, 13.484], [-4.058, -11.128, 13.542], [-4.811, -8.511, 13.583], [-5.678, -5.905, 13.512], [-6.437, -3.274, 13.583], [-7.18, -0.655, 13.964], [-2.181, -9.165, 13.566], [-2.976, -6.538, 13.527], [-3.746, -3.93, 14.037], [-4.547, -1.321, 13.454], [-1.12, -4.603, 13.474], [-1.835, -1.929, 13.716], [0.037, -0.003, 13.508], [-10.903, -10.265, 11.446], [-8.243, -10.92, 11.446], [-9.025, -8.3, 11.446], [-9.808, -5.679, 11.446], [-5.582, -11.576, 11.446], [-6.365, -8.955, 11.446], [-7.147, -6.334, 11.446], [-7.93, -3.713, 11.446], [-8.712, -1.092, 11.446], [-3.704, -9.61, 11.446], [-4.486, -6.989, 11.446], [-5.269, -4.368, 11.446], [-6.052, -1.747, 11.446], [-10.121, -12.886, 11.446], [-11.686, -7.644, 11.446], [-2.608, -5.023, 11.446], [-3.391, -2.402, 11.446], [-7.46, -13.541, 11.446], [-10.59, -3.058, 11.446], [-1.513, -0.437, 11.446], [-12.781, -12.231, 11.446], [-11.268, -11.794, 9.129], [-8.608, -12.449, 9.129], [-9.39, -9.828, 9.129], [-10.173, -7.207, 9.129], [-5.947, -13.104, 9.129], [-6.73, -10.484, 9.129], [-7.512, -7.863, 9.129], [-8.295, -5.242, 9.129], [-9.077, -2.621, 9.129], [-4.069, -11.139, 9.129], [-4.852, -8.518, 9.129], [-5.634, -5.897, 9.129], [-6.417, -3.276, 9.129], [-7.199, -0.655, 9.129], [-2.191, -9.173, 9.129], [-2.974, -6.552, 9.129], [-3.756, -3.931, 9.129], [-4.539, -1.31, 9.129], [-1.096, -4.586, 9.129], [-1.878, -1.966, 9.129], [0.0, 0.0, 9.129], [-10.903, -10.265, 7.026], [-8.243, -10.92, 7.026], [-9.025, -8.3, 7.026], [-9.808, -5.679, 7.026], [-5.582, -11.576, 7.026], [-6.365, -8.955, 7.026], [-7.147, -6.334, 7.026], [-7.93, -3.713, 7.026], [-8.712, -1.092, 7.026], [-3.704, -9.61, 7.026], [-4.486, -6.989, 7.026], [-5.269, -4.368, 7.026], [-6.052, -1.747, 7.026], [-10.121, -12.886, 7.026], [-11.686, -7.644, 7.026], [-2.608, -5.023, 7.026], [-3.391, -2.402, 7.026], [-7.46, -13.541, 7.026], [-10.59, -3.058, 7.026], [-1.513, -0.437, 7.026], [-12.781, -12.231, 7.026]]}}, {"contact_thickness": "5 planes", "contact_strains": [-0.0027, -0.0121], "area_A2": 135.67, "weight": 0.5, "values": {"electron_barrier_eV": 0.644, "hole_barrier_eV": 0.874, "work_function_of_slab_underside_eV": 5.096, "vacuum_level_change_on_adding_sheet_eV": -0.642, "rigid_work_of_separation_J_per_m2": 3.895, "spacing_between_outer_planes_A": 2.084}, "largest_force_eV_per_A": 0.024, "structure_from_learned_potential": {"cell_A": [[-9.86, 0.0, 0.0], [-3.287, -13.76, 0.0], [0.0, 0.0, 27.38]], "symbols": ["P", "P", "P", "P", "P", "P", "P", "P", "P", "P", "P", "P", "P", "P", "P", "P", "P", "P", "P", "P", "P", "P", "P", "P", "P", "P", "P", "P", "P", "P", "P", "P", "P", "P", "P", "P", "Re", "Re", "Re", "Re", "Re", "Re", "Re", "Re", "Re", "Re", "Re", "Re", "Re", "Re", "Re", "Re", "Re", "Re", "Re", "Re", "Re", "Re", "Re", "Re", "Re", "Re", "Re", "Re", "Re", "Re", "Re", "Re", "Re", "Re", "Re", "Re", "Re", "Re", "Re", "Re", "Re", "Re", "Re", "Re", "Re", "Re", "Re", "Re", "Re", "Re", "Re", "Re", "Re", "Re", "Re", "Re", "Re", "Re", "Re", "Re", "Re", "Re", "Re", "Re", "Re", "Re", "Re", "Re", "Re", "Re", "Re", "Re", "Re", "Re", "Re", "Re", "Re", "Re", "Re", "Re", "Re", "Re", "Re", "Re", "Re", "Re", "Re", "Re", "Re", "Re", "Re", "Re", "Re", "Re", "Re", "Re", "Re", "Re", "Re", "Re", "Re", "Re", "Re", "Re", "Re"], "positions_A": [[-17.806, -14.016, 20.148], [-16.191, -12.54, 20.111], [-16.201, -11.722, 17.927], [-18.008, -10.53, 17.898], [-17.647, -9.467, 19.864], [-15.981, -8.002, 19.876], [-16.179, -7.396, 17.729], [-17.631, -5.761, 18.177], [-14.613, -14.038, 19.789], [-12.896, -12.61, 19.813], [-12.853, -12.285, 17.635], [-14.712, -10.057, 17.748], [-14.387, -9.508, 19.907], [-12.729, -8.111, 20.015], [-12.708, -6.894, 18.123], [-14.213, -5.347, 17.833], [-14.338, -4.855, 20.034], [-12.711, -3.347, 20.046], [-12.905, -2.754, 17.864], [-14.516, -1.368, 18.201], [-11.307, -14.112, 20.146], [-9.684, -12.687, 19.724], [-9.847, -12.872, 17.57], [-10.999, -9.914, 17.6], [-11.108, -9.609, 19.773], [-9.499, -8.136, 20.085], [-9.523, -7.03, 18.149], [-11.044, -5.511, 18.28], [-11.104, -4.811, 20.38], [-9.361, -3.489, 20.217], [-9.735, -2.62, 18.212], [-11.374, -0.5, 17.584], [-7.806, -5.05, 20.31], [-6.202, -3.549, 20.364], [-6.332, -2.76, 18.299], [-8.002, -1.403, 18.13], [-11.237, -11.747, 16.106], [-8.56, -12.433, 15.748], [-9.322, -9.781, 15.944], [-10.124, -7.227, 15.809], [-6.02, -13.066, 16.005], [-6.726, -10.441, 15.775], [-7.513, -7.86, 15.771], [-8.274, -5.224, 15.835], [-9.097, -2.691, 15.821], [-4.058, -11.159, 15.818], [-4.875, -8.536, 15.952], [-5.612, -5.925, 15.906], [-6.404, -3.304, 15.832], [-7.22, -0.727, 15.961], [-2.237, -9.125, 15.764], [-2.961, -6.614, 15.758], [-3.752, -3.994, 15.988], [-4.549, -1.298, 15.756], [-1.089, -4.642, 15.881], [-1.889, -2.04, 15.869], [0.018, -0.045, 15.868], [-10.903, -10.265, 13.679], [-8.243, -10.92, 13.679], [-9.025, -8.3, 13.679], [-9.808, -5.679, 13.679], [-5.582, -11.576, 13.679], [-6.365, -8.955, 13.679], [-7.147, -6.334, 13.679], [-7.93, -3.713, 13.679], [-8.712, -1.092, 13.679], [-3.704, -9.61, 13.679], [-4.486, -6.989, 13.679], [-5.269, -4.368, 13.679], [-6.052, -1.747, 13.679], [-10.121, -12.886, 13.679], [-11.686, -7.644, 13.679], [-2.608, -5.023, 13.679], [-3.391, -2.402, 13.679], [-7.46, -13.541, 13.679], [-10.59, -3.058, 13.679], [-1.513, -0.437, 13.679], [-12.781, -12.231, 13.679], [-11.268, -11.794, 11.418], [-8.608, -12.449, 11.418], [-9.39, -9.828, 11.418], [-10.173, -7.207, 11.418], [-5.947, -13.104, 11.418], [-6.73, -10.484, 11.418], [-7.512, -7.863, 11.418], [-8.295, -5.242, 11.418], [-9.077, -2.621, 11.418], [-4.069, -11.139, 11.418], [-4.852, -8.518, 11.418], [-5.634, -5.897, 11.418], [-6.417, -3.276, 11.418], [-7.199, -0.655, 11.418], [-2.191, -9.173, 11.418], [-2.974, -6.552, 11.418], [-3.756, -3.931, 11.418], [-4.539, -1.31, 11.418], [-1.096, -4.586, 11.418], [-1.878, -1.966, 11.418], [0.0, 0.0, 11.418], [-10.903, -10.265, 9.14], [-8.243, -10.92, 9.14], [-9.025, -8.3, 9.14], [-9.808, -5.679, 9.14], [-5.582, -11.576, 9.14], [-6.365, -8.955, 9.14], [-7.147, -6.334, 9.14], [-7.93, -3.713, 9.14], [-8.712, -1.092, 9.14], [-3.704, -9.61, 9.14], [-4.486, -6.989, 9.14], [-5.269, -4.368, 9.14], [-6.052, -1.747, 9.14], [-10.121, -12.886, 9.14], [-11.686, -7.644, 9.14], [-2.608, -5.023, 9.14], [-3.391, -2.402, 9.14], [-7.46, -13.541, 9.14], [-10.59, -3.058, 9.14], [-1.513, -0.437, 9.14], [-12.781, -12.231, 9.14], [-11.268, -11.794, 7.0], [-8.608, -12.449, 7.0], [-9.39, -9.828, 7.0], [-10.173, -7.207, 7.0], [-5.947, -13.104, 7.0], [-6.73, -10.484, 7.0], [-7.512, -7.863, 7.0], [-8.295, -5.242, 7.0], [-9.077, -2.621, 7.0], [-4.069, -11.139, 7.0], [-4.852, -8.518, 7.0], [-5.634, -5.897, 7.0], [-6.417, -3.276, 7.0], [-7.199, -0.655, 7.0], [-2.191, -9.173, 7.0], [-2.974, -6.552, 7.0], [-3.756, -3.931, 7.0], [-4.539, -1.31, 7.0], [-1.096, -4.586, 7.0], [-1.878, -1.966, 7.0], [0.0, 0.0, 7.0]]}, "structure_after_dft": {"cell_A": [[-9.86, 0.0, 0.0], [-3.287, -13.76, 0.0], [0.0, 0.0, 27.38]], "symbols": ["P", "P", "P", "P", "P", "P", "P", "P", "P", "P", "P", "P", "P", "P", "P", "P", "P", "P", "P", "P", "P", "P", "P", "P", "P", "P", "P", "P", "P", "P", "P", "P", "P", "P", "P", "P", "Re", "Re", "Re", "Re", "Re", "Re", "Re", "Re", "Re", "Re", "Re", "Re", "Re", "Re", "Re", "Re", "Re", "Re", "Re", "Re", "Re", "Re", "Re", "Re", "Re", "Re", "Re", "Re", "Re", "Re", "Re", "Re", "Re", "Re", "Re", "Re", "Re", "Re", "Re", "Re", "Re", "Re", "Re", "Re", "Re", "Re", "Re", "Re", "Re", "Re", "Re", "Re", "Re", "Re", "Re", "Re", "Re", "Re", "Re", "Re", "Re", "Re", "Re", "Re", "Re", "Re", "Re", "Re", "Re", "Re", "Re", "Re", "Re", "Re", "Re", "Re", "Re", "Re", "Re", "Re", "Re", "Re", "Re", "Re", "Re", "Re", "Re", "Re", "Re", "Re", "Re", "Re", "Re", "Re", "Re", "Re", "Re", "Re", "Re", "Re", "Re", "Re", "Re", "Re", "Re"], "positions_A": [[-17.782, -14.043, 20.12], [-16.177, -12.55, 20.118], [-16.235, -11.691, 17.912], [-17.986, -10.44, 17.899], [-17.612, -9.406, 19.895], [-15.941, -7.944, 19.904], [-16.181, -7.332, 17.719], [-17.679, -5.736, 18.197], [-14.6, -14.031, 19.827], [-12.92, -12.581, 19.82], [-12.872, -12.313, 17.616], [-14.692, -10.07, 17.795], [-14.367, -9.483, 19.954], [-12.703, -8.077, 20.017], [-12.754, -6.934, 18.075], [-14.24, -5.371, 17.83], [-14.38, -4.844, 20.038], [-12.734, -3.346, 20.065], [-12.902, -2.769, 17.85], [-14.5, -1.367, 18.161], [-11.285, -14.047, 20.172], [-9.634, -12.642, 19.786], [-9.768, -12.82, 17.609], [-11.014, -9.885, 17.617], [-11.077, -9.595, 19.815], [-9.489, -8.081, 20.086], [-9.544, -7.012, 18.137], [-11.096, -5.541, 18.26], [-11.129, -4.812, 20.366], [-9.415, -3.444, 20.244], [-9.681, -2.585, 18.212], [-11.363, -0.516, 17.566], [-7.855, -5.01, 20.33], [-6.234, -3.512, 20.362], [-6.308, -2.74, 18.282], [-7.952, -1.372, 18.2], [-11.225, -11.742, 16.168], [-8.593, -12.449, 15.702], [-9.331, -9.791, 15.952], [-10.094, -7.226, 15.792], [-6.025, -13.064, 16.027], [-6.741, -10.454, 15.706], [-7.492, -7.854, 15.759], [-8.268, -5.212, 15.819], [-9.124, -2.692, 15.789], [-4.059, -11.148, 15.825], [-4.886, -8.55, 16.011], [-5.607, -5.94, 15.832], [-6.402, -3.291, 15.841], [-7.216, -0.703, 16.018], [-2.203, -9.152, 15.728], [-2.943, -6.638, 15.72], [-3.768, -4.012, 16.001], [-4.555, -1.294, 15.738], [-1.092, -4.646, 15.899], [-1.908, -2.036, 15.84], [0.023, -0.043, 15.834], [-10.903, -10.265, 13.653], [-8.243, -10.92, 13.653], [-9.025, -8.3, 13.653], [-9.808, -5.679, 13.653], [-5.582, -11.576, 13.653], [-6.365, -8.955, 13.653], [-7.147, -6.334, 13.653], [-7.93, -3.713, 13.653], [-8.712, -1.092, 13.653], [-3.704, -9.61, 13.653], [-4.486, -6.989, 13.653], [-5.269, -4.368, 13.653], [-6.052, -1.747, 13.653], [-10.121, -12.886, 13.653], [-11.686, -7.644, 13.653], [-2.608, -5.023, 13.653], [-3.391, -2.402, 13.653], [-7.46, -13.541, 13.653], [-10.59, -3.058, 13.653], [-1.513, -0.437, 13.653], [-12.781, -12.231, 13.653], [-11.268, -11.794, 11.423], [-8.608, -12.449, 11.423], [-9.39, -9.828, 11.423], [-10.173, -7.207, 11.423], [-5.947, -13.104, 11.423], [-6.73, -10.484, 11.423], [-7.512, -7.863, 11.423], [-8.295, -5.242, 11.423], [-9.077, -2.621, 11.423], [-4.069, -11.139, 11.423], [-4.852, -8.518, 11.423], [-5.634, -5.897, 11.423], [-6.417, -3.276, 11.423], [-7.199, -0.655, 11.423], [-2.191, -9.173, 11.423], [-2.974, -6.552, 11.423], [-3.756, -3.931, 11.423], [-4.539, -1.31, 11.423], [-1.096, -4.586, 11.423], [-1.878, -1.966, 11.423], [0.0, 0.0, 11.423], [-10.903, -10.265, 9.138], [-8.243, -10.92, 9.138], [-9.025, -8.3, 9.138], [-9.808, -5.679, 9.138], [-5.582, -11.576, 9.138], [-6.365, -8.955, 9.138], [-7.147, -6.334, 9.138], [-7.93, -3.713, 9.138], [-8.712, -1.092, 9.138], [-3.704, -9.61, 9.138], [-4.486, -6.989, 9.138], [-5.269, -4.368, 9.138], [-6.052, -1.747, 9.138], [-10.121, -12.886, 9.138], [-11.686, -7.644, 9.138], [-2.608, -5.023, 9.138], [-3.391, -2.402, 9.138], [-7.46, -13.541, 9.138], [-10.59, -3.058, 9.138], [-1.513, -0.437, 9.138], [-12.781, -12.231, 9.138], [-11.268, -11.794, 7.02], [-8.608, -12.449, 7.02], [-9.39, -9.828, 7.02], [-10.173, -7.207, 7.02], [-5.947, -13.104, 7.02], [-6.73, -10.484, 7.02], [-7.512, -7.863, 7.02], [-8.295, -5.242, 7.02], [-9.077, -2.621, 7.02], [-4.069, -11.139, 7.02], [-4.852, -8.518, 7.02], [-5.634, -5.897, 7.02], [-6.417, -3.276, 7.02], [-7.199, -0.655, 7.02], [-2.191, -9.173, 7.02], [-2.974, -6.552, 7.02], [-3.756, -3.931, 7.02], [-4.539, -1.31, 7.02], [-1.096, -4.586, 7.02], [-1.878, -1.966, 7.02], [0.0, 0.0, 7.02]]}}], "notes_on_the_results": {"notes": ["in the first cell, the contact's top atoms have rearranged, by up to 0.41 Å over the learned potential's relaxation and DFT's, while the slab's underside was held flat, so the barriers and the step in the vacuum level include any change that this makes in the contact", "in the first cell, the atoms of the sheet's lowest plane lie from 1.77 to 2.34 Å over the contact's top plane, and the barriers are means over places that differ by up to 0.28 eV", "in the second cell, the atoms of the sheet's lowest plane lie from 1.71 to 2.43 Å over the contact's top plane, and the barriers are means over places that differ by up to 0.41 eV", "a bond in the sheet has changed by over 10%, so the barriers only say where the free sheet's edges would lie"]}, "run_times": ["starting structure from the learned potential PET-MAD, 2 runs (120 to 141 atoms): 102 to 194 s each on 16 vCPUs (AMD EPYC, Intel Xeon).", "r²SCAN+rVV10 relaxation in our DFT code, 2 runs (120 to 141 atoms): 933 to 1,617 s each on 60 vCPUs (Intel Xeon).", "r²SCAN+rVV10 single point in our DFT code, 2 runs (120 to 141 atoms): 259 to 394 s each on 60 vCPUs (Intel Xeon).", "r²SCAN+rVV10 single points on the whole and its two parts in our DFT code, 2 runs (120 to 141 atoms): 355 to 383 s each on 60 vCPUs (AMD EPYC, Intel Xeon)."]}